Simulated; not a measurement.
{"formula": "CuBr", "space_group": "F-43m", "property": "the gap and the moments in a hybrid functional", "method": {"name": "a hybrid functional, starting from the crystal as relaxed in r²SCAN", "program": "dft", "settings": {"hybrid": "PBE0"}, "run_in": "PBE0", "as_run": ["The DFT code calculated the crystal as relaxed in r²SCAN, with no atom moved, in PBE0, which has 25% exact exchange at every range, with the rest of exchange and correlation from PBE."], "in_general": "Bands and any moments are made self-consistent in the hybrid from the ground state's magnetic order, with atoms held and without spin–orbit coupling. The less a crystal screens, the more exact exchange it needs. In our tests against 125 nonmagnetic solids' measured gaps, HSE06 was mostly nearer where PBE0 gave under 5 eV, which averaged 0.5 too wide. PBE0 was nearer above. Beyond 6.5 eV both fell short. The DFT code gives the levels and the moments, and our own scripts find the band edges among them."}, "notes": ["The DFT code calculated the crystal as relaxed in r²SCAN, with no atom moved, in PBE0, which has 25% exact exchange at every range, with the rest of exchange and correlation from PBE."], "values": {"band_gap_by_PBE0_in_eV": 2.88}, "structure": {"cell": {"a": 5.656}, "sites": [["Cu", "4a", 0, 0, 0], ["Br", "4c", 0.25, 0.25, 0.25]], "relaxed_in": "r²SCAN", "starting_structure": "a measured one from the Crystallography Open Database"}, "notes_on_the_results": {"notes": ["Band gap (PBE0): 2.88 eV, direct, at Γ. r²SCAN's own gap is 0.90 eV, and direct."]}, "run_times": {"this_calculation": ["PBE0 single point (2 atoms, 7×7×7 k-mesh): 5 s on 16 vCPUs (Intel Xeon)."]}}